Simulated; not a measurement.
{"formula": "Y3ZnS", "space_group": "Pnma", "property": "electric field gradients and quadrupole couplings", "method": {"name": "r²SCAN+rVV10", "program": "dft", "known_error": "In our tests on 74 crystals, 83 quadrupole couplings of various elements lay typically 10% from the measured ones, and within 25% four times in five, though small ones can be far off."}, "notes": ["The gradients are for atoms at rest. Vzz is the tensor's principal value of largest size. A coupling is the size of eQVzz/h, for the isotope's tabulated quadrupole moment Q (Stone, IAEA, INDC(NDS)-0833, 2021). A site's number counts its element's sites in the structure's order."], "caution": "Some of these results are doubtful; see the notes after them.", "values": {"sites": {"Y1": {"Vzz_1e21_V_per_m2": -2.31, "asymmetry": 0.65}, "Y2": {"Vzz_1e21_V_per_m2": 3.15, "asymmetry": 0.04}, "Y3": {"Vzz_1e21_V_per_m2": 1.36, "asymmetry": 0.84}, "Zn": {"Vzz_1e21_V_per_m2": 3.73, "asymmetry": 0.69, "Vzz_axis": "along b", "isotope": "67Zn", "quadrupole_coupling_size_MHz": 11.0, "highest_NQR_line_MHz": 3.07}, "S": {"Vzz_1e21_V_per_m2": 0.79, "asymmetry": 0.79, "isotope": "33S", "quadrupole_coupling_size_MHz": 1.32, "highest_NQR_line_MHz": 0.725}}}, "structure": {"cell": {"a": 8.791, "b": 3.848, "c": 14.658}, "sites": [["Y", "4c", 0.013, 0.25, 0.1099], ["Y", "4c", 0.1614, 0.25, 0.5393], ["Y", "4c", 0.3255, 0.25, 0.7914], ["Zn", "4c", 0.396, 0.25, 0.1934], ["S", "4c", 0.1789, 0.25, 0.9529]], "relaxed_in": "r²SCAN+rVV10", "starting_structure": "a calculated one from the Alexandria database"}, "ground_state": {"method": "r²SCAN+rVV10", "program": "dft", "energy_above_hull_meV_per_atom": 50, "magnetic_order": "none"}, "notes_on_the_results": {"notes": ["At Y1, Y2, Y3 and S, a coarser mesh of k-points may change the gradient by up to a quarter, or by 0.04 × 10²¹ V/m² where it is small.", "Where the asymmetry is near 1, Vzz's sign and axis say little.", "The remaining notes are on the crystal's structure and ground state.", "No moments are counted, by the atomic spheres and the net moment, but the run that gives the ground state's energy is spin-polarised, which the real crystal may not be. Its spin density's absolute value adds up to 0.07 μB per atom. Other results here may be for a state without spin."]}, "run_times": {"this_property": ["r²SCAN+rVV10 single point with electric field gradients, 2 runs (20 atoms): 23 s (198 k-points) and 25 s (360 k-points) on 16 vCPUs (Intel Xeon)."]}}